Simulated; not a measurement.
{"series": "Sb on Ga's site in different crystals", "what_changes": "the host, in order of its band gap", "about": "These values are gathered from the members' own records, and the series may have further members that aren't given here. A pair of members is compared in the methods that have both. The methods disagree on it if two put it in opposite orders, each by more than any stated margin, and it's otherwise too close to tell if one is within that margin. Signs are counted likewise. A percentage is null where the mean size is within the margin. Agreement between methods doesn't show that they're right.", "quantities": [{"quantity": "the donor level, at which it stops being positive, in eV below the conduction-band bottom", "methods_and_checks": ["Each member is one guest atom in a supercell at one k-point, corrected for the cell's size, and usually by a larger cell in r²SCAN, which in narrow gaps has four. With VASP its structures were searched for in PBEsol and relaxed in r²SCAN, with rVV10 where that is named. The hybrids HSE06 and DD-RSH-CAM, in our DFT code, start mainly from those and from each other's, and r²SCAN's levels are set against HSE06's band edges, so the three aren't independent. Spin–orbit coupling is left out. Where an element has several sites, members may be on different ones. A value that isn't settled is left out, and the members' own records have further doubts. On 104 measured levels r²SCAN was 14% of the gap off on average, which passed our mark. It missed on 3d metals on a site and in Ge. On 105 measured levels HSE06 was 13% of the gap off on average, which passed our mark. It missed on 3d metals on a site, on interstitials and in Ge. On 98 measured levels DD-RSH-CAM was 16% of the gap off on average, which passed our mark. It missed on 3d metals on a site, on interstitials, in Ge, on single acceptors, on interstitial hydrogen and on 3d metals. The tests of the method as it's run here weren't blind: the calculation, and our rules for which values count, were refined after results on those cases had been seen, though nothing was fitted to them. In earlier blind tests against measurement, all three passed our mark on hydrogen and missed it on single donors, and r²SCAN passed it on 3d metals and missed it on single acceptors. A level in the gap is never negative, so the tally of signs says nothing here."], "members": [{"member": "GaAs (F-43m)", "r²SCAN": 0.26, "HSE06": 0.23, "DD-RSH-CAM": 0.47}, {"member": "Ga7AlAs8 (F-43m)", "r²SCAN": 0.32, "HSE06": 0.27, "DD-RSH-CAM": 0.49}, {"member": "Ga3AlAs4 (P-43m)", "r²SCAN": 0.54, "HSE06": 0.47, "DD-RSH-CAM": 0.64}, {"member": "GaAlAs2 (P-4m2)", "r²SCAN": 0.69, "HSE06": 0.64, "DD-RSH-CAM": 0.76}, {"member": "ZnInGaO4 (R3m)", "note": "It is (+2/0) in HSE06 and DD-RSH-CAM. It isn't settled in r²SCAN.", "HSE06": 0.32, "DD-RSH-CAM": 0.52}, {"member": "GaP (F-43m)", "r²SCAN": 0.9, "HSE06": 0.91, "DD-RSH-CAM": 0.93}, {"member": "Ga3AlP4 (P-43m)", "r²SCAN": 0.84, "HSE06": 0.8, "DD-RSH-CAM": 0.8}, {"member": "GaAl3P4 (P-43m)", "r²SCAN": 0.74, "HSE06": 0.72, "DD-RSH-CAM": 0.74}, {"member": "GaN (P6_3mc)", "r²SCAN": 0.42, "HSE06": 0.48, "DD-RSH-CAM": 0.46}, {"member": "Ga2O3 (C2/m)", "note": "It is (+2/0) in HSE06 and DD-RSH-CAM. It isn't settled in r²SCAN.", "HSE06": 0.66, "DD-RSH-CAM": 0.96}, {"member": "Ga2O3 (R-3c)", "note": "It is (+2/0) in HSE06 and DD-RSH-CAM. It isn't settled in r²SCAN.", "HSE06": 0.75, "DD-RSH-CAM": 1.01}, {"member": "GaAl7N8 (Cm)", "note": "It is (+2/0) in HSE06 and DD-RSH-CAM.", "r²SCAN": 1.88, "HSE06": 2.03, "DD-RSH-CAM": 2.15}], "agreement": {"margin": 0.05, "all methods": {"on_each_member's_sign": {"agree": 12, "disagree": 0}, "on_each_pair's_order": {"agree": 49, "disagree": 4, "too_close_to_tell": 13}}, "DD-RSH-CAM against HSE06": {"on_each_member's_sign": {"agree": 12, "disagree": 0}, "on_each_pair's_order": {"agree": 49, "disagree": 4, "too_close_to_tell": 13}, "mean_difference": 0.138, "mean_absolute_difference_as_percent_of_the_mean_size": 20.4, "mean_absolute_difference_in_changes_between_members_as_percent_of_their_mean_size": 28.0}, "r²SCAN against HSE06": {"on_each_member's_sign": {"agree": 9, "disagree": 0}, "on_each_pair's_order": {"agree": 33, "disagree": 0, "too_close_to_tell": 3}, "mean_difference": 0.00444, "mean_absolute_difference_as_percent_of_the_mean_size": 7.3, "mean_absolute_difference_in_changes_between_members_as_percent_of_their_mean_size": 13.5}}}, {"quantity": "the acceptor level, at which it turns negative, in eV above the valence-band top", "methods_and_checks": ["Each member is one guest atom in a supercell at one k-point, corrected for the cell's size, and usually by a larger cell in r²SCAN, which in narrow gaps has four. With VASP its structures were searched for in PBEsol and relaxed in r²SCAN, with rVV10 where that is named. The hybrids HSE06 and DD-RSH-CAM, in our DFT code, start mainly from those and from each other's, and r²SCAN's levels are set against HSE06's band edges, so the three aren't independent. Spin–orbit coupling is left out. Where an element has several sites, members may be on different ones. A value that isn't settled is left out, and the members' own records have further doubts. On 104 measured levels r²SCAN was 14% of the gap off on average, which passed our mark. It missed on 3d metals on a site and in Ge. On 105 measured levels HSE06 was 13% of the gap off on average, which passed our mark. It missed on 3d metals on a site, on interstitials and in Ge. On 98 measured levels DD-RSH-CAM was 16% of the gap off on average, which passed our mark. It missed on 3d metals on a site, on interstitials, in Ge, on single acceptors, on interstitial hydrogen and on 3d metals. The tests of the method as it's run here weren't blind: the calculation, and our rules for which values count, were refined after results on those cases had been seen, though nothing was fitted to them. In earlier blind tests against measurement, all three passed our mark on hydrogen and missed it on single donors, and r²SCAN passed it on 3d metals and missed it on single acceptors. A level in the gap is never negative, so the tally of signs says nothing here."], "members": [{"member": "GaAs (F-43m)", "note": "None was found in each method."}, {"member": "Ga7AlAs8 (F-43m)", "note": "None is counted, though there may be one, in each method."}, {"member": "Ga3AlAs4 (P-43m)", "note": "None was found in r²SCAN and HSE06.", "DD-RSH-CAM": 1.81}, {"member": "GaAlAs2 (P-4m2)", "note": "None was found in r²SCAN and HSE06.", "DD-RSH-CAM": 1.99}, {"member": "ZnInGaO4 (R3m)", "note": "None is counted, though there may be one, in HSE06 and DD-RSH-CAM. It isn't settled in r²SCAN."}, {"member": "GaP (F-43m)", "r²SCAN": 2.14, "HSE06": 2.2, "DD-RSH-CAM": 2.23}, {"member": "Ga3AlP4 (P-43m)", "note": "None is counted, though there may be one, in each method."}, {"member": "GaAl3P4 (P-43m)", "note": "None was found in r²SCAN and HSE06.", "DD-RSH-CAM": 2.4}, {"member": "GaN (P6_3mc)", "note": "None is counted, though there may be one, in each method."}, {"member": "Ga2O3 (C2/m)", "note": "None is counted, though there may be one, in HSE06 and DD-RSH-CAM. It isn't settled in r²SCAN."}, {"member": "Ga2O3 (R-3c)", "note": "None is counted, though there may be one, in HSE06 and DD-RSH-CAM. It isn't settled in r²SCAN."}, {"member": "GaAl7N8 (Cm)", "r²SCAN": 4.73, "HSE06": 4.69, "DD-RSH-CAM": 5.29}], "agreement": {"margin": 0.05, "all methods": {"on_each_member's_sign": {"agree": 2, "disagree": 0}, "on_each_pair's_order": {"agree": 1, "disagree": 0}}, "r²SCAN against DD-RSH-CAM": {"on_each_member's_sign": {"agree": 2, "disagree": 0}, "on_each_pair's_order": {"agree": 1, "disagree": 0}, "mean_difference": -0.325, "mean_absolute_difference_as_percent_of_the_mean_size": 8.6, "mean_absolute_difference_in_changes_between_members_as_percent_of_their_mean_size": 15.4}, "HSE06 against DD-RSH-CAM": {"on_each_member's_sign": {"agree": 2, "disagree": 0}, "on_each_pair's_order": {"agree": 1, "disagree": 0}, "mean_difference": -0.315, "mean_absolute_difference_as_percent_of_the_mean_size": 8.4, "mean_absolute_difference_in_changes_between_members_as_percent_of_their_mean_size": 18.6}}}, {"quantity": "formation energy from the elements at 0 K, with the Fermi level in mid-gap, in eV", "methods_and_checks": ["The guest comes from its element at 0 K, and any atom that it replaces returns to its own, so no compound limits their chemical potentials. The Fermi level is in the middle of HSE06's gap, and each method has its own lowest charge there. The elements have r²SCAN's structures and magnetic orders in each method, but for weak moments and moves worth under 0.05 eV, and any change that r²SCAN found in a larger supercell is added in each. Unless it's noted otherwise, the r²SCAN and rev-vdW-DF2 values are VASP's, shifted by our DFT code's difference from it on single points in r²SCAN. The HSE06 value comes from the same code and supercells as its levels, with no dispersion forces. The rev-vdW-DF2 value comes from single points in VASP on r²SCAN's structures and spins, at each charge within 0.5 eV of the lowest in r²SCAN. HSE06's and rev-vdW-DF2's formation energies haven't been checked against measurements."], "members": [{"member": "GaAs (F-43m)", "note": "The charge in mid-gap is +1 in r²SCAN, +2 in HSE06, +1 in rev-vdW-DF2.", "r²SCAN": 2.53, "HSE06": 2.46, "rev-vdW-DF2": 2.38}, {"member": "Ga7AlAs8 (F-43m)", "note": "The charge in mid-gap is +1 in r²SCAN, +2 in HSE06, +1 in rev-vdW-DF2.", "r²SCAN": 2.51, "HSE06": 2.46, "rev-vdW-DF2": 2.32}, {"member": "Ga3AlAs4 (P-43m)", "r²SCAN": 2.53, "HSE06": 2.58, "rev-vdW-DF2": 2.38}, {"member": "GaAlAs2 (P-4m2)", "r²SCAN": 2.47, "HSE06": 2.52, "rev-vdW-DF2": 2.32}, {"member": "ZnInGaO4 (R3m)", "HSE06": 1.5}, {"member": "GaP (F-43m)", "r²SCAN": 3.15, "HSE06": 3.19, "rev-vdW-DF2": 3.02}, {"member": "Ga3AlP4 (P-43m)", "r²SCAN": 2.98, "HSE06": 3.05, "rev-vdW-DF2": 2.83}, {"member": "GaAl3P4 (P-43m)", "note": "The charge in mid-gap is +1 in r²SCAN, +2 in HSE06, +1 in rev-vdW-DF2.", "r²SCAN": 2.64, "HSE06": 2.68, "rev-vdW-DF2": 2.49}, {"member": "GaN (P6_3mc)", "r²SCAN": 3.02, "HSE06": 2.98, "rev-vdW-DF2": 3.11}, {"member": "Ga2O3 (C2/m)", "r²SCAN": 1.14, "HSE06": 1.15, "rev-vdW-DF2": 1.26}, {"member": "Ga2O3 (R-3c)", "r²SCAN": 1.2, "HSE06": 1.23, "rev-vdW-DF2": 1.35}, {"member": "GaAl7N8 (Cm)", "r²SCAN": 4.33, "HSE06": 4.37, "rev-vdW-DF2": 4.42}], "agreement": {"margin": 0.1, "all methods": {"on_each_member's_sign": {"agree": 11, "disagree": 0}, "on_each_pair's_order": {"agree": 45, "disagree": 0, "too_close_to_tell": 10}}, "r²SCAN against HSE06": {"on_each_member's_sign": {"agree": 11, "disagree": 0}, "on_each_pair's_order": {"agree": 46, "disagree": 0, "too_close_to_tell": 9}, "mean_difference": -0.0155, "mean_absolute_difference_as_percent_of_the_mean_size": 1.7, "mean_absolute_difference_in_changes_between_members_as_percent_of_their_mean_size": 5.4}, "rev-vdW-DF2 against HSE06": {"on_each_member's_sign": {"agree": 11, "disagree": 0}, "on_each_pair's_order": {"agree": 45, "disagree": 0, "too_close_to_tell": 10}, "mean_difference": -0.0718, "mean_absolute_difference_as_percent_of_the_mean_size": 5.6, "mean_absolute_difference_in_changes_between_members_as_percent_of_their_mean_size": 16.8}}}]}